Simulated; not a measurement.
{"formula": "Sr3Mg2Cu2Sb4", "space_group": "P-3m1", "property": "orbital make-up of the electronic states", "method": {"name": "r²SCAN+rVV10, with Löwdin's projections of the states", "program": "our DFT code", "known_error": "In our tests on 61 crystals, our DFT code and VASP agreed within 0.05 eV on a centre and 1 point on a share nine times in ten, but another choice of orbitals often changes a share by 10 to 60% of itself, and typically moves a centre by 0.1 eV, or by 0.3 for an early metal's d and 0.7 for a metal's p."}, "notes": ["Our DFT code projects the states on free atoms' orbitals, made orthogonal by Löwdin's method, and our own script averages over energy, so counts and shares are approximate.", "A shell's centre is the mean energy of the middle 80% of its filled states, over all its element's atoms, and its marks are the means around their 10% and 90% points. Its count includes its share of the bonds, so a formally empty shell has one too.", "Energies are from the valence-band top, and states are counted down to −12 eV, or −17 for Sb 5s and Sb 5p. A shell may have gaps between its marks, so its centre is a mean and needn't be a level. Weight in a distant band can pull a mark far out, and the centre too.", "The shares of the highest filled and the lowest empty state are means over any states that are degenerate with them. Those within 0.3 eV can differ, since a flatter band nearby can outweigh that state.", "The rest of the states lies in shells that aren't named, such as most elements' outer s, or in no orbital, as between the atoms. Most metals' empty p shells aren't projected on, so their neighbours' counts and shares take in part of that weight.", "The empty d shell of Sr is projected on for the shares, and not for the counts.", "The d shell of Sr is wide enough to take in part of the neighbours' states, so its weight in the filled states can be too high.", "These states are calculated without spin–orbit coupling, which would split Sb 5p.", "The remaining notes are on the crystal's structure and ground state.", "With spin–orbit coupling a gap in r²SCAN+rVV10 is usually too narrow, so it needn't be nearer the real one than the gap without."], "caution": "The crystal's structure or ground state is in some doubt; see the notes after the results.", "structure": {"cell": {"a": 4.58, "c": 16.632}, "sites": [["Sr", "1a", 0, 0, 0], ["Sr", "2c", 0, 0, 0.2612], ["Mg", "2d", "1/3", "2/3", 0.4408], ["Cu", "2d", "1/3", "2/3", 0.8687], ["Sb", "2d", "1/3", "2/3", 0.1305], ["Sb", "2d", "1/3", "2/3", 0.6158]], "relaxed_in": "r²SCAN+rVV10", "starting_structure": "a calculated one from the Alexandria database"}, "values": {"filled_shells": {"Cu 3d": {"electrons_per_atom": 9.9, "centre_eV": -3.02, "lower_mark_eV": -3.7, "upper_mark_eV": -2.1}, "Sb 5s": {"electrons_per_atom": 1.7, "centre_eV": -9.62, "lower_mark_eV": -10.1, "upper_mark_eV": -7.4}, "Sb 5p": {"electrons_per_atom": 4.8, "centre_eV": -2.63, "lower_mark_eV": -4.5, "upper_mark_eV": -1.3}}, "shares_within_0.3_eV_of_the_valence_band_top_percent": {"Sb 5p": 64, "Cu 3d": 19, "Sr 4d": 11, "the rest": 6}, "shares_within_0.3_eV_of_the_conduction_band_bottom_percent": {"Sr 4d": 66, "Sb 5p": 7, "Cu 3d": 2, "Sb 5s": 1, "the rest": 24}, "shares_of_the_highest_filled_state_percent": {"Sb 5p": 70, "Cu 3d": 18, "Sr 4d": 6, "the rest": 5}, "shares_of_the_lowest_empty_state_percent": {"Sr 4d": 64, "Sb 5p": 7, "Cu 3d": 6, "Sb 5s": 2, "the rest": 22}}, "ground_state": {"method": "r²SCAN+rVV10", "program": "our DFT code", "energy_above_hull_meV_per_atom": 11, "magnetic_order": "none"}, "notes_on_the_results": {"notes": ["The remaining notes are on the crystal's structure and ground state.", "In r²SCAN+rVV10, a gap as narrow as this crystal's is often half the real one, or less."]}, "run_times": {"this_property": ["Our DFT code, r²SCAN+rVV10 single point with density of states, 2 runs (11 atoms, 192 k-points, 784-point k-mesh for the density of states): 21 to 22 s each on 16 vCPUs (AMD EPYC).", "Of these, the runs added for the analysis of the shells (methods run: r²SCAN+rVV10) used 5.6 vCPU-minutes.", "Of these, the runs added for the analysis of the band edges (methods run: r²SCAN+rVV10) used 5.9 vCPU-minutes.", "A calculation may also rest on runs that weren't added for it."]}}